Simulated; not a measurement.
{"property": "binding of a point defect to a dislocation", "host": "GaSb", "host_structure": "zinc-blende", "dislocation": "90° Shockley partial", "burgers_vector": "1/6⟨112⟩, 2.50 Å long", "line": "⟨110⟩", "glide_plane": "{111}", "core": "Sb core", "form": "glide set, with the double-period reconstruction", "defect": "interstitial H", "series": ["Interstitials at the 90° Shockley partial (Sb core; double period) in GaSb, by defect", "Interstitial H at the dislocations of GaSb, by dislocation"], "definition": "The defect's energy in the perfect crystal less that at its best place found at the core, each over the same cell without it, so that a positive value means attraction. The defect is defined by the atoms added and removed, and may take any shape. The main value has the Fermi level at the middle of each method's own gap, and on each side the charge that HSE06 makes stable there, among those found. The cores' own bands keep their filling.", "cell": "A periodic cell of 576 atoms, 17.3 Å long along the line, has two straight dislocations of opposite sign, joined by a ribbon of intrinsic stacking fault. Each lies 21 Å from the nearest other, and the cell was strained to cancel its mean stress, except along the line. The two cores are chemically unlike, and can carry opposite charges, which shifts each one's electrostatic potential. One dislocation takes the defect.", "method": "Plane-wave PAW DFT in our DFT code, at 0 K, with no vibrations or spin–orbit coupling. Every run has a cutoff of 330 eV (the middle of its fade, and below the program's default for many elements), with our DFT code's larger frozen core for Sb, and Gaussian smearing of 0.01 eV. r²SCAN relaxed the structures, at its own lattice. The values in HSE06 and a dielectric-dependent r²SCAN hybrid (6.4% exact exchange, which is 1/ε∞ in r²SCAN) are single points on those. Each supercell's energy follows our DFT code's search for lower electronic states, magnetic ones included. The reference is a perfect supercell of 576 atoms with the same length along the line. Forces are under 0.02 eV/Å, at the k-point (¼, ¼, ¼). Charged cells have Kumagai and Oba's correction, with r²SCAN's static permittivity (a mean of 16.8), and the two cells are aligned by the potential at the atoms farthest from the cores. A charge counts only where our own test finds its carriers bound to the defect, and not spread through the cell or along a core. A carrier that only a hybrid's own relaxation would trap is missed.", "search": "At the core the learned potential PET-MAD made 96 relaxations, from unlike hollows and other places and from random leaps. At each charge of the main search another learned potential relaxed 76 starts. DFT relaxed 31 structures: the lowest of those, and at other charges its own lowest and some with a bond opened. The perfect crystal was searched likewise, with 7 in DFT.", "known_errors": "This kind of calculation missed its small check against measurements. In Si, r²SCAN binds neutral O 44% and neutral B 90% more strongly than measured, and neutral Au 53% more weakly, though measurements average over sites. A weaker check of sites, mostly against images of nitride alloys, passed with 9 of 10: in eight cases in GaN, AlN and diamond (four from one experiment) r²SCAN puts the solute on the observed side of the core, as its size alone would, and in GaN it picks the dislocation that gathers more Al, but not the one that gathers more Mg. Binding energies in other hosts, and the charge levels, are unchecked. In 15 repeats, a cell with 1.8 times the atoms changed r²SCAN's binding by 0.025 eV (3%) on average, and by up to 0.08 eV (20%) for a charged dopant in GaAs. In 5, a longer line changed it by 0.016 eV (1%) on average. In 29 random cases, two searches from different seeds, one twice as wide and neither with exchanges of atoms, gave main values within 0.05 eV in 25. For a vacancy and an interstitial in SiC they differed by 0.6 and 0.7 eV (19 and 66%). In 6 cases the energy at some charge differed by over 0.1 eV, so the other charges and the levels are less sure. On 67 bindings in 14 semiconductors, r²SCAN in VASP differed by 0.024 eV (2%) on average, and at most by 0.18 eV (43%), for Cu in InP. That leaves out five in which VASP ended in another spin state, and those in which it gave no value. In 58 tests of r²SCAN, PBEsol and RPBE on small cells, these settings gave forces within 0.5% of those at 600 eV with the default cores.", "doubts": ["A charged defect's binding here includes the electrostatic potential of a charged line, which depends on the distance to the other core, and in a real crystal on its screening.", "Some of these results are doubtful; see the notes after them."], "charge": {"at_the_core": -1, "in_the_perfect_crystal": 1}, "binding_energy_eV": {"r²SCAN": 0.99, "HSE06": 0.99, "dielectric-dependent r²SCAN hybrid": 1.03}, "agreement": "All find attraction. They span 0.04 eV, or 4% of their mean size.", "by_charge": {"+3": {"r²SCAN at the core": "leaves holes in a band", "r²SCAN in the perfect crystal": "not calculated"}, "+1": {"r²SCAN at the core": "1 Sb + 1 Ga at 1.80–1.96 Å, 0.0 μB, and metastable, as freeing carriers to a band gains 0.50 eV", "r²SCAN in the perfect crystal": "1 Sb + 1 Ga at 1.77–1.79 Å, 0.0 μB"}, "0": {"r²SCAN at the core": "1 Ga + 1 Sb at 1.65–2.06 Å, 1.0 μB, and metastable, as freeing carriers to a band gains 0.60 eV", "r²SCAN in the perfect crystal": "1 Ga + 1 Sb at 1.64–1.98 Å, 1.0 μB, and metastable, as freeing carriers to a band gains 0.15 eV"}, "−1": {"r²SCAN at the core": "1 Sb at 1.73 Å, 0.0 μB", "r²SCAN in the perfect crystal": "1 Ga at 1.61 Å, 0.0 μB", "binding_eV": {"r²SCAN": 1.19, "HSE06": 1.2}}, "−2": {"r²SCAN at the core": "1 Sb at 1.70 Å, 1.0 μB, but not stable while the clean core is neutral, so the core itself may hold these carriers", "r²SCAN in the perfect crystal": "not calculated"}, "−3": {"r²SCAN at the core": "1 Sb at 1.75 Å, 0.0 μB, but not stable while the clean core is neutral, so the core itself may hold these carriers", "r²SCAN in the perfect crystal": "not calculated"}}, "charge_levels": {"about": "Transitions between the charges that count, in eV above the perfect crystal's valence edge, so with no shallow, hydrogen-like ones. HSE06 has only the charges that r²SCAN makes stable in or near its gap, at the core or in the crystal. The core's are given only within the window in which the clean core stays neutral, as judged by the clean array's bands and by opening a bond to trap two carriers. Here it's narrowed by a deeper trap, which separate runs found by relaxing a guest's charged form without the guest.", "r²SCAN": {"crystal's_gap": 0.42, "in_the_perfect_crystal": {"+1/−1": 0.31}, "window": [0.07, 0.2], "at_the_core": "none found", "binding_eV_with_the_Fermi_level_at_the_window's_ends": [0.72, 0.98]}, "HSE06": {"crystal's_gap": 0.78, "in_the_perfect_crystal": {"+1/−1": 0.49}, "window": [0.1, 0.42], "at_the_core": "none found", "binding_eV_with_the_Fermi_level_at_the_window's_ends": [0.42, 1.06]}}, "by_place": {"about": "r²SCAN's binding at each unlike place that it relaxed, with the charge +1 there and in the perfect crystal. It leaves out 3 where the defect didn't hold that charge or the other dislocation changed, which may be lower.", "columns": ["x from the core's middle (Å)", "y", "the clean site's volume (% over the crystal's)", "nearest atoms", "binding (eV)"], "rows": [[1.5, 2.9, 4.8, "1 Sb + 1 Ga at 1.80–1.96 Å", 0.08], [-2.3, 3.0, 2.7, "1 Sb + 1 Ga at 1.81–1.89 Å", 0.08], [-0.3, 3.0, 4.9, "1 Sb + 1 Ga at 1.80–1.91 Å", 0.04], [-0.1, -2.1, -0.2, "1 Sb + 1 Ga at 1.80 Å", -0.15]]}, "structures_in_r²SCAN": {"about": "Of the main states. Atoms are given in Å from the guest, with z along the line, and at the core y normal to {111}. The crystal's nearest neighbours are 2.66 Å apart. An interstitial's clean site is the six nearest atoms of the clean cell. A Löwdin charge depends on its basis, and suits only a comparison of the two places.", "clean_core": {"period_ang": 8.67, "in_8.67_ang_of_line": {"rings_of_3_4_5_or_7_atoms": {"5": 4, "7": 8}, "atoms_without_their_four_usual_neighbours": {"Sb bonded to 3 Ga and 1 Sb": 4}}, "shortest_and_longest_bonds_ang": {"Ga–Sb": [2.6, 2.78], "Sb–Sb": [2.91, 2.91]}, "least_and_greatest_bond_angle_deg": [95, 134]}, "at_the_core": {"ang_from_the_core's_middle": 2.2, "side": "the extra half-plane's (compressed)", "clean_site's_Voronoi_volume_percent_over_the_crystal's": 3.0, "electron's_potential_energy_at_the_clean_site_over_the_far_atoms'_eV": -0.32, "nearest_atoms": "1 Sb at 1.73 Å", "host_atoms_that_moved_over_0.3_bonds": 1, "Lowdin_charge_e": -0.1, "moment_added_to_the_cell_muB": 0.0, "charge_correction_eV": 0.04, "atoms": ["H 0.00 0.00 0.00", "Sb -1.60 -0.02 0.67", "Sb 1.59 0.07 -2.05", "Ga 2.64 1.15 0.26", "Sb 1.68 0.24 2.53", "Ga -2.51 1.18 -1.51", "Ga -1.73 -2.65 0.53", "Ga -0.83 1.16 2.93", "Sb -1.05 0.03 -3.36", "Ga 1.95 -2.55 -1.78", "Sb -0.47 -3.53 -1.63", "Ga 1.92 -2.43 2.57", "Sb -0.48 -3.45 2.69", "Sb 2.26 3.80 0.38", "Sb -1.78 3.74 -1.68", "Sb 3.16 -3.34 0.42"]}, "in_the_perfect_crystal": {"nearest_atoms": "1 Sb + 1 Ga at 1.77–1.79 Å", "host_atoms_that_moved_over_0.3_bonds": 0, "Lowdin_charge_e": -0.09, "moment_added_to_the_cell_muB": 0.0, "charge_correction_eV": 0.04, "atoms": ["H 0.00 0.00 0.00", "Sb -1.67 -0.59 0.00", "Ga 1.69 0.60 0.00", "Sb 2.55 -0.47 -2.23", "Sb 1.26 3.18 0.00", "Sb 2.55 -0.47 2.23", "Ga -2.61 0.47 -2.26", "Ga -2.61 0.47 2.27", "Ga -1.30 -3.23 0.00", "Ga 1.23 0.46 -4.36", "Ga 1.23 0.46 4.36", "Ga -0.02 3.99 -2.20", "Ga 2.50 -3.13 -2.16", "Ga 2.50 -3.13 2.16", "Ga -0.02 3.99 2.20", "Sb -1.27 -0.46 -4.35", "Sb -1.27 -0.46 4.35", "Sb -2.53 3.11 -2.17", "Sb -2.53 3.11 2.17", "Sb -0.02 -4.00 -2.18", "Sb -0.02 -4.00 2.19"]}}, "notes_on_the_results": {"doubts": ["In r²SCAN the clean cell would itself take up charge at that Fermi level, so the neutral line isn't the true reference there.", "Our DFT code warned of gap_may_close in HSE06 and the dielectric-dependent r²SCAN hybrid."]}, "run_times": ["r²SCAN relaxation of the host alone in the dipole's cell, with a search for lower electronic states, in our DFT code (576 atoms): 64 s on one H100.", "a search of a defect's sites and shapes, with the learned potential PET-MAD, 2 runs (576 atoms): 238 to 341 s each on 16 vCPUs (AMD EPYC).", "r²SCAN relaxation of the defect in the dipole's cell, with a search for lower electronic states, in our DFT code, 31 runs (577 atoms): 64 to 161 s each on one H100.", "relaxations with a learned potential, and not DFT, 11 runs (577 atoms): 13 to 33 s each on one shared H100.", "r²SCAN relaxation of the host after the guest has left, in the dipole's cell, with a search for lower electronic states, in our DFT code, 3 runs (576 atoms): 84 to 118 s each on one H100.", "HSE06 single point of the defect in the dipole's cell, with a search for lower electronic states, in our DFT code, 3 runs (577 atoms): 146 to 154 s each on one H100.", "HSE06 single point of the host alone in the dipole's cell, with a search for lower electronic states, in our DFT code (576 atoms): 132 s on one H100.", "r²SCAN relaxation of carriers that the clean core traps, in the dipole's cell, with a search for lower electronic states, in our DFT code, 2 runs (576 atoms): 67 to 74 s each on one H100.", "HSE06 single point of carriers that the clean core traps, in the dipole's cell, with a search for lower electronic states, in our DFT code (576 atoms): 142 s on one H100.", "dielectric-dependent r²SCAN hybrid single point of the defect in the dipole's cell, with a search for lower electronic states, in our DFT code (577 atoms): 175 s on one H100.", "dielectric-dependent r²SCAN hybrid single point of the host alone in the dipole's cell, with a search for lower electronic states, in our DFT code (576 atoms): 180 s on one H100.", "r²SCAN relaxation of the host alone in the perfect supercell, with a search for lower electronic states, in our DFT code (576 atoms): 57 s on one H100.", "r²SCAN relaxation of the defect in the perfect supercell, with a search for lower electronic states, in our DFT code, 7 runs (577 atoms): 61 to 127 s each on one H100.", "HSE06 single point of the defect in the perfect supercell, with a search for lower electronic states, in our DFT code, 2 runs (577 atoms): 146 to 147 s each on one H100.", "HSE06 single point of the host alone in the perfect supercell, with a search for lower electronic states, in our DFT code (576 atoms): 136 s on one H100.", "dielectric-dependent r²SCAN hybrid single point of the defect in the perfect supercell, with a search for lower electronic states, in our DFT code (577 atoms): 183 s on one H100.", "dielectric-dependent r²SCAN hybrid single point of the host alone in the perfect supercell, with a search for lower electronic states, in our DFT code (576 atoms): 161 s on one H100."]}